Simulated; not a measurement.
{"formula": "Bi2Si2O7", "space_group": "C2/m", "property": "Raman spectrum", "method": {"name": "harmonic modes at Γ, from force constants, Born charges and Raman tensors by perturbation theory in r²SCAN, with Placzek's formula for a powder's areas at 532 nm and 300 K, off resonance", "program": "The DFT code, with our own scripts for the modes, their symmetries and their areas", "known_error": "In our tests on 40 insulators, half of 110 measured Raman lines were met within 1.4%, and nine in ten within 7%; the line of largest area was the one that is measured strongest in 8 of 10 crystals (whose spectra we took from memory), and no efficiency was set against a measured one."}, "notes": ["Strongest means of largest area. Widths aren't calculated, and a narrow line may stand taller.", "Only a few kinds of bond are examined in naming a mode's motion, so it may also stretch others.", "Wavevectors q are in the reciprocal axes of the conventional cell. After ≡ comes the shortest equivalent one.", "The vibrations are calculated without spin–orbit coupling, which can shift them with such heavy atoms.", "The remaining notes are on the crystal's structure and ground state.", "With spin–orbit coupling a gap in r²SCAN is usually too narrow, so it needn't be nearer the real one than the gap without."], "caution": "Some of these results are doubtful; see the notes after them.", "values": {"lines_allowed_by_symmetry": 15, "strongest_line_cm-1": 161, "strongest_line_percent_of_area": 28, "strongest_line_efficiency_1e-9_per_cm_per_sr": 150, "total_efficiency_1e-9_per_cm_per_sr": 520, "lines": [{"frequency_cm-1": 59, "symmetry": "Bg", "area_percent_of_strongest": 4, "kinetic_energy_and_motion": "Bi 95%"}, {"frequency_cm-1": 125, "symmetry": "Ag", "area_percent_of_strongest": 75, "kinetic_energy_and_motion": "Bi 91%"}, {"frequency_cm-1": 125, "symmetry": "Bg", "area_percent_of_strongest": 4, "kinetic_energy_and_motion": "Bi 89%"}, {"frequency_cm-1": 161, "symmetry": "Bg", "area_percent_of_strongest": 100, "kinetic_energy_and_motion": "O 77%; turns Si₂O₇ groups"}, {"frequency_cm-1": 172, "symmetry": "Ag", "area_percent_of_strongest": 49, "kinetic_energy_and_motion": "O 83%; turns Si₂O₇ groups"}, {"frequency_cm-1": 196, "symmetry": "Bg", "area_percent_of_strongest": 2, "kinetic_energy_and_motion": "O 91%; turns Si₂O₇ groups"}, {"frequency_cm-1": 329, "symmetry": "Ag", "area_percent_of_strongest": 5, "kinetic_energy_and_motion": "O 91%; bends Si₂O₇ groups"}, {"frequency_cm-1": 369, "symmetry": "Bg", "area_percent_of_strongest": 3, "kinetic_energy_and_motion": "O 91%; bends Si₂O₇ groups"}, {"frequency_cm-1": 377, "symmetry": "Ag", "area_percent_of_strongest": 33, "kinetic_energy_and_motion": "O 91%; bends Si₂O₇ groups"}, {"frequency_cm-1": 449, "symmetry": "Ag", "area_percent_of_strongest": 9, "kinetic_energy_and_motion": "O 55%, Si 44%; bends Si₂O₇ groups"}, {"frequency_cm-1": 494, "symmetry": "Bg", "area_percent_of_strongest": 11, "kinetic_energy_and_motion": "O 81%, Si 18%; bends Si₂O₇ groups"}, {"frequency_cm-1": 635, "symmetry": "Ag", "area_percent_of_strongest": 7, "kinetic_energy_and_motion": "Si 62%, O 37%; stretches Si–O symmetrically"}, {"frequency_cm-1": 857, "symmetry": "Ag", "area_percent_of_strongest": 23, "kinetic_energy_and_motion": "O 61%, Si 39%; stretches Si–O antisymmetrically"}, {"frequency_cm-1": 879, "symmetry": "Bg", "area_percent_of_strongest": 28, "kinetic_energy_and_motion": "O 51%, Si 49%; stretches Si–O antisymmetrically"}, {"frequency_cm-1": 919, "symmetry": "Ag", "area_percent_of_strongest": 4, "kinetic_energy_and_motion": "O 76%, Si 24%; stretches Si–O symmetrically"}], "optical_modes_by_where_symmetry_allows_them": {"Raman": "8Ag + 7Bg", "infrared": "6Au + 9Bu"}, "mean_electronic_permittivity": 3.97}, "structure": {"cell": {"a": 7.093, "b": 9.271, "c": 4.714, "beta": 99.98}, "sites": [["Bi", "4g", 0, 0.306, 0], ["Si", "4i", 0.2185, 0, 0.4285], ["O", "2c", 0, 0, 0.5], ["O", "4i", 0.3692, 0, 0.7355], ["O", "8j", 0.2503, 0.1455, 0.251]], "relaxed_in": "r²SCAN", "starting_structure": "a calculated one, made by putting other elements into a structure from the Materials Project or the Crystallography Open Database and relaxing it with the learned potential PET-OMat"}, "ground_state": {"method": "r²SCAN", "program": "dft", "energy_above_hull_meV_per_atom": 53, "magnetic_order": "none"}, "notes_on_the_results": {"notes": ["The line at 125 cm⁻¹ is 75% as strong as the strongest, so the calculation's error could make them change places.", "In the vibration at 161 cm⁻¹, with the largest move of an atom taken as 0.1 Å, the first-order changes of length include −0.11 to +0.11 Å for Bi–O (2.29 to 2.46 Å long, and changing most at 2.46).", "For the three strongest lines, the sites with at least 15% of the kinetic energy are: O3 (51%) and O2 (25%) in the Bg line at 161 cm⁻¹; Bi (91%) in the Ag line at 125 cm⁻¹; O3 (52%) and O2 (31%) in the Ag line at 172 cm⁻¹. An element's sites are numbered in the structure's order.", "With a least direct gap of only 2.80 eV in r²SCAN, the Raman strengths are rough, and in our test a gap of 1.2 eV gave ZnO the wrong strongest line. They grow fast as a gap narrows, so any error in the gap shows in them, and a laser of 2.33 eV that is near the real gap, or above it, gives other strengths, by resonance.", "Its harmonic spectrum, by frozen waves, has a mode of 49i cm⁻¹ at q = (1, 0, 1/2) ≡ (0, 1, 1/2), so the crystal may distort at 0 K, and all of this is for the undistorted structure.", "The remaining notes are on the crystal's structure and ground state.", "Without spin–orbit coupling, a wide gap in r²SCAN of an oxide of Bi is typically within about 10% of the measured edge of absorption."]}, "run_times": {"this_property": ["r²SCAN DFPT Γ-point phonons, permittivity and Born charges with their ground state (11 atoms, 96 k-points, further k-points of its own for the field's response): 25 s on 16 vCPUs (AMD EPYC).", "r²SCAN DFPT Raman tensors and χ⁽²⁾ with their ground state (11 atoms, 80 k-points, further k-points of its own for the field's response): 51 s on 16 vCPUs (Intel Xeon).", "Together these used 20 vCPU-minutes."]}}